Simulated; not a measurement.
{"material": "Al5W", "structure_type": "space group P6_322", "space_group": "P6_322 (182)", "method": "Plane-wave PAW DFT, on a perfect, fully ordered crystal. r²SCAN, PBEsol and RPBE each relaxed it at 0 K within its space group, and searched its primitive cell for a lower electronic or magnetic state. Each keeps its own lattice. The main method is r²SCAN, whose lattice and moments any further method takes, with no such search. Spin–orbit coupling is left out unless it's named. The linearised Boltzmann equation was solved with harmonic phonons and their couplings from density-functional perturbation theory. It leaves out thermal expansion, anharmonicity, defects, and scattering by other electrons or by spins. A mean resistivity is that of the mean conductivity. A mean free path is the Fermi surface's ρλ over the resistivity, unless it's weighted by the current.", "lab_check": "This method missed its lab check. At room temperature the main method differed from the measured phonon-limited resistivities of 10 compounds by a factor of 1.6 on average (7 too low). Studies of one compound can differ by 70%. It differed from 16 less certain values, most of which include defects' resistance, by a factor of 1.9 on average (15 too low).", "conventional_cell_by_method": {"r²SCAN": {"a_A": 4.8692, "c_A": 8.8337}, "PBEsol": {"a_A": 4.8751, "c_A": 8.829}, "RPBE": {"a_A": 4.9389, "c_A": 8.9398}}, "primitive_cell_in_r²SCAN": {"vectors_A": [[4.8692, 0.0, 0.0], [-2.4346, 4.2169, 0.0], [0.0, 0.0, 8.8337]], "fractional_sites": [["Al", 0.0, 0.0, 0.75], ["Al", 0.0, 0.0, 0.25], ["Al", 0.3333, 0.6667, 0.75], ["Al", 0.6667, 0.3333, 0.25], ["Al", 0.3373, 0.3373, 0.0], ["Al", 0.0, 0.3373, 0.5], ["Al", 0.3373, 0.0, 0.5], ["Al", 0.6627, 0.0, 0.0], ["Al", 0.0, 0.6627, 0.0], ["Al", 0.6627, 0.6627, 0.5], ["W", 0.3333, 0.6667, 0.25], ["W", 0.6667, 0.3333, 0.75]]}, "by_method": {"r²SCAN": {"resistivity_uohm_cm": {"295 K": {"along a": 9.66, "along c": 13.8, "mean": 10.7}, "373 K": {"along a": 12.8, "along c": 18.3, "mean": 14.2}, "673 K": {"along a": 24.0, "along c": 34.7, "mean": 26.8}}, "at_295_K": {"mean_free_path_nm": {"along a": 23.7, "along c": 21.1}, "current_weighted_mean_free_path_nm": {"along a": 24.2, "along c": 23.4}}, "on_the_0_K_Fermi_surface": {"electron_phonon_coupling": 0.169, "transport_coupling": {"along a": 0.164, "along c": 0.183}, "log_mean_phonon_meV": 25.7, "squared_plasma_energy_eV2": {"along a": 17.6, "along c": 13.7}}}, "PBEsol": {"resistivity_uohm_cm": {"295 K": {"along a": 9.91, "along c": 15.0, "mean": 11.2}, "373 K": {"along a": 13.1, "along c": 19.8, "mean": 14.8}, "673 K": {"along a": 24.7, "along c": 37.5, "mean": 27.8}}, "at_295_K": {"mean_free_path_nm": {"along a": 22.9, "along c": 20.0}, "current_weighted_mean_free_path_nm": {"along a": 23.5, "along c": 22.3}}, "on_the_0_K_Fermi_surface": {"electron_phonon_coupling": 0.165, "transport_coupling": {"along a": 0.16, "along c": 0.178}, "log_mean_phonon_meV": 25.0, "squared_plasma_energy_eV2": {"along a": 16.8, "along c": 12.4}}}, "RPBE": {"resistivity_uohm_cm": {"295 K": {"along a": 10.8, "along c": 16.7, "mean": 12.2}, "373 K": {"along a": 14.1, "along c": 22.0, "mean": 16.0}, "673 K": {"along a": 26.6, "along c": 41.6, "mean": 30.2}}, "at_295_K": {"mean_free_path_nm": {"along a": 21.5, "along c": 18.8}, "current_weighted_mean_free_path_nm": {"along a": 22.1, "along c": 20.9}}, "on_the_0_K_Fermi_surface": {"electron_phonon_coupling": 0.171, "transport_coupling": {"along a": 0.166, "along c": 0.185}, "log_mean_phonon_meV": 24.0, "squared_plasma_energy_eV2": {"along a": 16.3, "along c": 11.7}}}, "r²SCAN with spin–orbit coupling": {"resistivity_uohm_cm": {"295 K": {"along a": 9.57, "along c": 14.7, "mean": 10.8}, "373 K": {"along a": 12.6, "along c": 19.4, "mean": 14.3}, "673 K": {"along a": 24.0, "along c": 37.2, "mean": 27.2}}, "at_295_K": {"mean_free_path_nm": {"along a": 23.6, "along c": 20.8}, "current_weighted_mean_free_path_nm": {"along a": 24.2, "along c": 23.3}}, "on_the_0_K_Fermi_surface": {"electron_phonon_coupling": 0.169, "transport_coupling": {"along a": 0.164, "along c": 0.181}, "log_mean_phonon_meV": 25.7, "squared_plasma_energy_eV2": {"along a": 17.7, "along c": 12.7}}}}, "mean_resistivity_at_295_K": {"range_across_methods_as_percent_of_their_mean": 13.0, "over_copper's_in_the_same_functional": {"r²SCAN": 6.47, "PBEsol": 6.9, "RPBE": 6.54, "r²SCAN with spin–orbit coupling": 6.53}}, "convergence_in_r²SCAN_at_295_K": {"meshes": {"electrons": [15, 15, 6], "phonons": [3, 3, 2], "scattering": [16, 16, 8]}, "compared_with": "only a scattering mesh of half the divisions", "largest_change_of_the_resistivity_along_an_axis_percent": 0.1}, "run_times": ["r²SCAN relaxation of the crystal, with a search for lower electronic states, in the DFT code (12 atoms): 76 s on 16 vCPUs (AMD EPYC).", "PBEsol relaxation of the crystal, with a search for lower electronic states, in the DFT code (12 atoms): 47 s on 32 vCPUs (AMD EPYC).", "RPBE relaxation of the crystal, with a search for lower electronic states, in the DFT code (12 atoms): 48 s on 32 vCPUs (AMD EPYC).", "r²SCAN phonons and phonon-limited resistivity, in the DFT code, 2 runs (12 atoms): 859 to 1,357 s each on 32 vCPUs (AMD EPYC).", "PBEsol phonons and phonon-limited resistivity, in the DFT code, 2 runs (12 atoms): 520 to 662 s each on 32 vCPUs (AMD EPYC).", "RPBE phonons and phonon-limited resistivity, in the DFT code, 2 runs (12 atoms): 763 to 1,285 s each on 32 vCPUs (AMD EPYC, Intel Xeon).", "r²SCAN with spin–orbit coupling phonons and phonon-limited resistivity, in the DFT code, 2 runs (12 atoms): 4,754 to 6,104 s each on 32 vCPUs (AMD EPYC)."]}